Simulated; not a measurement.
{"formula": "SrNiF5", "space_group": "P2_1/c", "property": "refractive index and optical absorption", "method": {"name": "r²SCAN+U by independent particles, moved to HSE06's gap, without excitons, local fields, phonons or spin–orbit coupling", "program": "dft", "known_error": "We have no test on magnets, and in our tests on 54 other crystals with direct gaps over 1.2 eV, it missed the refractive index measured below the gap by 3% on average."}, "notes": ["In a magnet one shift for all transitions is crude, and those within an ion's own shell, which colour many such crystals, are missing.", "The onsets share the error of HSE06's gap. In our tests on 44 magnetic insulators of 3d metals, HSE06 missed the measured gap, mostly an edge of absorption, by 0.7 eV on average, and was usually too wide.", "Coordinates of k are in the reciprocal axes of the conventional cell.", "The remaining notes are on the crystal's structure and ground state.", "In our tests on five chlorides and bromides, the gap in r²SCAN with a U was up to 1.5 eV too narrow. We have tested no fluoride, whose gap may be several eV too narrow.", "r²SCAN+U can choose the wrong magnetic order, or give one to a crystal that really has none."], "caution": "The crystal's structure or ground state is in some doubt; see the notes after the results.", "values": {"refractive_index_at_long_wavelengths": 1.62, "electronic_permittivity": 2.64, "refractive_index_at_589_nm": 1.65, "refractive_index_at_589_nm_by_polarisation": {"at 5° from c": 1.57, "nearly perpendicular to the bc plane": 1.69, "along b": 1.69}, "birefringence_at_long_wavelengths": 0.111, "birefringence_at_589_nm": 0.123, "abbe_number": 29, "onset_of_direct_absorption_at_1_per_μm_eV": 4.01, "onset_above_band_gap_eV": 0.07, "onset_of_direct_absorption_at_10_per_μm_eV": 4.95, "direct_absorption_at_589_nm_per_μm": 0, "efficiency_of_an_ideal_solar_cell_0.5_μm_thick_by_direct_absorption_percent": 0.0}, "structure": {"cell": {"a": 5.343, "b": 8.658, "c": 8.306, "beta": 111.93}, "sites": [["Sr", "4e", 0.0428, -0.0196, 0.2671], ["Ni", "4e", 0.3536, 0.2461, 0.5855], ["F", "4e", 0.007, 0.1816, 0.4965], ["F", "4e", 0.2488, 0.0552, 0.0457], ["F", "4e", 0.2944, 0.7071, 0.3326], ["F", "4e", 0.3034, 0.2397, 0.321], ["F", "4e", 0.5643, 0.5467, 0.873]], "relaxed_in": "r²SCAN+U (U = 2.4 eV on Ni)", "starting_structure": "a guess, made by putting other elements into a known structure and scaling its cell"}, "ground_state": {"method": "r²SCAN+U", "program": "dft", "energy_above_hull_meV_per_atom": 15, "magnetic_order": "antiferromagnetic"}, "notes_on_the_results": {"notes": ["Every transition is moved up by 1.81 eV, which makes the least direct gap 3.97 eV, as in HSE06. That is also its band gap, to within 0.02 eV.", "The transition across r²SCAN+U's least direct gap, at a point near k = (0.29, 0, −0.47), is forbidden or nearly so: its Kane energy 2|p|²/m is under 0.01 eV. The first transition at that point whose mean Kane energy is 1 eV or more lies 1.72 eV higher.", "Some polarisation reaches 1 per μm at 3.97 eV, and at 4.28 eV all of them do, a spread of 0.31 eV. The first polarisation lies at 46° from a and the last at 23° from c, 89° apart. In between, the strongest absorption falls back to 1.4 per μm, at 4.10 eV.", "Up to 11 eV, the mean ε₂, smoothed by 0.1 eV, has 5 peaks, of which the lowest in energy and the most prominent are 0.51 at 4.5 eV, 2.7 at 5.7 eV, 4.7 at 6.9 eV and 2.5 at 8.5 eV.", "The remaining notes are on the crystal's structure and ground state.", "The crystal's relaxation moved far from the starting structure.", "The crystal lies 15 meV per atom above another structure of this formula, one built by analogy with a form of BaMnF₅, in space group P2_12_12_1."]}, "run_times": {"this_property": ["HSE06 single point with band energies (28 atoms, 24 k-points, bands at 10 k-points, spin-polarised): 4.0 min on 16 vCPUs (Intel Xeon).", "r²SCAN+U single point with independent-particle optics (28 atoms, 120 k-points, 60-point k-mesh for the optics, 245 bands, k·p interpolation between the k-points, spin-polarised): 4.3 min on 16 vCPUs (Intel Xeon).", "r²SCAN+U single point with independent-particle optics (28 atoms, 120 k-points, 1 k-point for the optics, 79 empty bands, spin-polarised): 5.2 min on 16 vCPUs (Intel Xeon).", "Together these used 3.6 vCPU-hours."]}}